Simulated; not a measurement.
{"formula": "GdCuW2O8", "space_group": "P-1", "property": "effective masses", "method": {"name": "r²SCAN without spin–orbit coupling or phonons, as the bare bands' conductivity masses, averaged over each edge's carriers at 300 K", "program": "The DFT code and BoltzTraP2 26.3.1", "known_error": "We have no test on magnets or on bands as narrow as its electrons' and holes', whose masses depend strongly on the functional, and whose real carriers often hop as small polarons."}, "notes": ["A carrier's mass is the harmonic mean over directions.", "The distance to the next band is the least at one k-point, among the states within 0.1 eV of the edge.", "A density-of-states mass is that of one band with both spins which would hold as many carriers.", "Spin–orbit coupling on its heavy atoms can change the masses markedly.", "The moments are held in their order, which a real crystal may have lost at 300 K. Another order, even of nearly the same energy, can halve or double a heavy mass.", "Coordinates of k are in the reciprocal axes of the conventional cell.", "The remaining notes are on the crystal's structure and ground state.", "r²SCAN binds monovalent Cu in oxides too weakly against divalent Cu and the metal, by about 0.1 eV for each Cu atom in our test against measurement. So it makes Cu₂O unstable against CuO and Cu, though the real one is stable.", "The gap in r²SCAN is typically 20 to 30% too narrow, by our tests.", "r²SCAN can choose the wrong magnetic order, or give one to a crystal that really has none."], "caution": "Some of these results are doubtful; see the notes after them.", "values": {"electron_mass_mₑ": 4.5, "electron_masses_by_direction_mₑ": {"at 9° from the normal to the bc plane": 2.6, "at 5° from [01−1]": 5.5, "at 9° from [011]": 9.7}, "electron_density_of_states_mass_mₑ": 5.5, "effective_density_of_conduction_states_at_300_K_per_cm3": 3.2e+20, "conduction_bottom_at": "near k = (0.06, −0.13, 0.49)", "distance_to_the_next_conduction_band_of_its_spin_eV": 0.26, "distance_to_the_conduction_bottom_of_the_other_spin_eV": 0.01, "hole_mass_mₑ": 15, "hole_masses_by_direction_mₑ": {"at 7° from [110]": 7.5, "at 7° from [101]": 24, "at 4° from [011]": 32}, "hole_density_of_states_mass_mₑ": 13, "effective_density_of_valence_states_at_300_K_per_cm3": 1.2e+21, "valence_top_at": "zone-boundary point k = (0, 0.5, −0.5)", "distance_to_the_next_valence_band_of_its_spin_eV": 0.0, "distance_to_the_valence_top_of_the_other_spin_eV": 0.0}, "structure": {"cell": {"a": 7.018, "b": 7.282, "c": 7.394, "alpha": 114.45, "beta": 115.82, "gamma": 90.59}, "sites": [["Gd", "2i", 0.1767, 0.2849, 0.4512], ["Cu", "2i", 0.2735, 0.6835, 0.0588], ["W", "2i", 0.2521, 0.2957, 0.0189], ["W", "2i", 0.3524, 0.8926, 0.7055], ["O", "2i", 0.0304, 0.3072, 0.0822], ["O", "2i", 0.1363, 0.9845, 0.8017], ["O", "2i", 0.172, 0.3351, 0.7756], ["O", "2i", 0.1807, 0.6349, 0.558], ["O", "2i", 0.2868, 0.9821, 0.504], ["O", "2i", 0.3842, 0.1827, 0.2616], ["O", "2i", 0.4489, 0.5432, 0.2419], ["O", "2i", 0.4845, 0.8288, 0.0171]], "relaxed_in": "r²SCAN", "starting_structure": "a measured one from the Crystallography Open Database"}, "ground_state": {"method": "r²SCAN", "program": "dft", "energy_above_hull_meV_per_atom": 21, "magnetic_order": "ferromagnetic", "kind_of_order_is_decided_in_this_method": false}, "notes_on_the_results": {"notes": ["HSE06 puts the conduction bottom at zone-boundary point k = (0, 0, 0.5), so the electrons' masses may differ from these.", "The gap of these bands, 1.54 eV, is well under HSE06's, 2.74, so their edges may be other states than the real ones, or have other shapes.", "The remaining notes are on the crystal's structure and ground state.", "The magnetic order is undecided, since the lowest states are too close to rank with confidence."]}, "run_times": {"this_property": ["r²SCAN single point with band energies, 7 runs (24 atoms, 150 k-points, spin-polarised): from 36 s (bands at 1 k-point) to 93 s (bands at 160 k-points) on 16 vCPUs (AMD EPYC), summing to 7.8 min.", "BoltzTraP2, band interpolation and Boltzmann transport (24 atoms, 15 bands, 342 irreducible k-points): 7 s on 4 vCPUs (Intel Xeon).", "Together these used 2.1 vCPU-hours."]}}